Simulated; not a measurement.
{"formula": "NdRhO3", "space_group": "Pnma", "property": "electric field gradients and quadrupole couplings", "method": {"name": "r²SCAN", "program": "our DFT code", "known_error": "In our tests on 74 crystals, 83 quadrupole couplings of various elements lay typically 10% from the measured ones, and within 25% four times in five, though small ones can be far off."}, "notes": ["The gradients are for atoms at rest. Vzz is the tensor's principal value of largest size. A coupling is the size of eQVzz/h, for the isotope's tabulated quadrupole moment Q (Stone, IAEA, INDC(NDS)-0833, 2021). A site's number counts its element's sites in the structure's order.", "Any hyperfine field from the 4f moments of Nd is left out.", "The remaining notes are on the crystal's structure and ground state.", "Nd is calculated as trivalent, with its 4f electrons held in the core, so their moment and levels are left out. Its PAW file is pslibrary's, regenerated with an added f projector that was set by agreement with VASP."], "caution": "The crystal's structure or ground state is in some doubt; see the notes after the results.", "structure": {"cell": {"a": 5.825, "b": 7.792, "c": 5.367}, "sites": [["Nd", "4c", 0.0759, 0.25, 0.4755], ["Rh", "4a", 0, 0, 0], ["O", "4c", 0.4667, 0.25, 0.6086], ["O", "8d", 0.1965, 0.5525, 0.6859]], "relaxed_in": "r²SCAN", "starting_structure": "a measured one from the Crystallography Open Database"}, "values": {"sites": {"Nd": {"Vzz_1e21_V_per_m2": null}, "Rh": {"Vzz_1e21_V_per_m2": -3.21, "asymmetry": 0.66}, "O1": {"Vzz_1e21_V_per_m2": 10.8, "asymmetry": 0.51, "Vzz_axis": "along b", "isotope": "17O", "quadrupole_coupling_size_MHz": 6.7, "highest_NQR_line_MHz": 1.92}, "O2": {"Vzz_1e21_V_per_m2": 11.4, "asymmetry": 0.26, "Vzz_axis": "at 17° to its shortest bond (to Rh)", "isotope": "17O", "quadrupole_coupling_size_MHz": 7.07, "highest_NQR_line_MHz": 2.09}}}, "ground_state": {"method": "r²SCAN", "program": "our DFT code", "energy_above_hull_meV_per_atom": 0, "magnetic_order_without_4f_moments": "none"}, "notes_on_the_results": {"notes": ["In 10²¹ V/m², Vzz comes out as −10.4 (asymmetry 0.07) at Nd. That isn't given as a value, since the 4f electrons are frozen as a round shell, which leaves out their own gradient.", "By Löwdin's projections, O1's p orbital along the axis of Vzz holds 1.50 electrons, and the two across it 1.73 each on average; O2's p orbital along the axis of Vzz holds 1.49 electrons, and the two across it 1.74 each on average. These counts move charge from anions to cations, so they compare only between sites with like neighbours, and to about 0.03 electron. In our tests such counts followed large changes of a gradient, but not always those of about 10%.", "The remaining notes are on the crystal's structure and ground state.", "In our tests on compounds of Rh, Ir, Pd, Pt or Au with oxygen or a halogen, so narrow a gap in r²SCAN was typically 45 to 65% narrower than HSE06's, which may itself be too wide."]}, "run_times": {"this_property": ["Our DFT code, r²SCAN single point with electric field gradients (20 atoms, 160 k-points): 20 s on 4 vCPUs (AMD EPYC).", "Our DFT code, r²SCAN single point (20 atoms, 160 k-points): 33 s on 4 vCPUs (AMD EPYC).", "Together these used 3.5 vCPU-minutes."]}}